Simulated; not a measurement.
{"series": "Al(CH3CH(CH2)CH3)* → Al* + CH3CH(CH2)CH3* (CH3CH(CH2)CH3 is isobutyl, C4H9) on Al₃Sc(111)", "what_changes": "the layer that covers the face", "about": "These values are gathered from the members' own records, and the series may have further members that aren't given here. A pair of members is compared in the methods that have both. The methods disagree on it if two put it in opposite orders, each by more than any stated margin, and it's otherwise too close to tell if one is within that margin. Signs are counted likewise. A percentage is null where the mean size is within the margin. Agreement between methods doesn't show that they're right.", "quantities": [{"quantity": "the top above the reactants, in eV", "methods_and_checks": ["Plane-wave PAW DFT. rev-vdW-DF2 made the structures and vibrations, from starts that learned potentials proposed, and r²SCAN+rVV10, optB88-vdW and RPBE are single points on those structures. optB88-vdW is close kin to rev-vdW-DF2, so their agreement shows little. RPBE has no dispersion, so it binds large fragments too weakly, to the slab and to each other. A star marks what is adsorbed. Energies are electronic, with no zero-point energy unless they say so. PET-MAD ran with D3 dispersion. A covered cell keeps its whole layer, and no barrier to getting through that is counted. Against 15 barriers of small molecules on Ru, Rh, Ir and NiAl, derived from measurements (three are those of functionals that match molecular beams, one of them RPBE), the mean absolute error was 0.41 eV (46% of the mean size) in rev-vdW-DF2, 0.50 (55%) in r²SCAN+rVV10, 0.35 (39%) in optB88-vdW and 0.16 (18%) in RPBE. On average rev-vdW-DF2 put the 7 from the gas 0.56 eV (77%) too low, the 5 splittings on the surface 0.29 eV (31%) too low and the 3 recombinations 0.28 eV (22%) too high. In rev-vdW-DF2, 29 differences between them of over 0.2 eV (0.87 on average) were 58% off, and 86% had the right sign. So rev-vdW-DF2 missed our pass mark (0.2 eV and 25%, with differences under 50% off and 85% right in sign). RPBE met it. Trends between faces are barely tested. No measured case had a halogen, a precursor or a large ligand, or was on Mo or a silicide. That check is of clean faces. Among spectators only two values were checked, water's binding among O on Ru and CO's barrier to burning among O on Rh (with 0.44 of a layer, against the measured 0.5), and the mean absolute error was 0.18 eV (20% of the mean size) in rev-vdW-DF2, 0.33 (37%) in r²SCAN+rVV10, 0.18 (21%) in optB88-vdW and 0.27 (30%) in RPBE. These are too few for a pass."], "members": [{"member": "none", "rev-vdW-DF2": 1.19, "r²SCAN+rVV10": 1.37, "optB88-vdW": 1.19, "RPBE": 1.35}, {"member": "Al*, 16 in the cell, or 13.8 a nm²", "rev-vdW-DF2": 0.84, "r²SCAN+rVV10": 1.03, "optB88-vdW": 0.83, "RPBE": 0.96}], "agreement": {"margin": 0.05, "all methods but RPBE": {"on_each_member's_sign": {"agree": 2, "disagree": 0}, "on_each_pair's_order": {"agree": 1, "disagree": 0}}, "all methods": {"on_each_member's_sign": {"agree": 2, "disagree": 0}, "on_each_pair's_order": {"agree": 1, "disagree": 0}}, "r²SCAN+rVV10 against rev-vdW-DF2": {"on_each_member's_sign": {"agree": 2, "disagree": 0}, "on_each_pair's_order": {"agree": 1, "disagree": 0}, "mean_difference": 0.185, "mean_absolute_difference_as_percent_of_the_mean_size": 18.2, "mean_absolute_difference_in_changes_between_members_as_percent_of_their_mean_size": 2.9}, "optB88-vdW against rev-vdW-DF2": {"on_each_member's_sign": {"agree": 2, "disagree": 0}, "on_each_pair's_order": {"agree": 1, "disagree": 0}, "mean_difference": -0.005, "mean_absolute_difference_as_percent_of_the_mean_size": 0.5, "mean_absolute_difference_in_changes_between_members_as_percent_of_their_mean_size": 2.9}, "RPBE against rev-vdW-DF2": {"on_each_member's_sign": {"agree": 2, "disagree": 0}, "on_each_pair's_order": {"agree": 1, "disagree": 0}, "mean_difference": 0.14, "mean_absolute_difference_as_percent_of_the_mean_size": 13.8, "mean_absolute_difference_in_changes_between_members_as_percent_of_their_mean_size": 11.4}}}]}